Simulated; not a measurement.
{"film": "amorphous InGaZnO₄ (cooled at 3 K/ps)", "defect": "one added H", "method": "Plane-wave PAW DFT in VASP 6.6.1, with the potentials In_d, Ga_d_GW, Zn, O and H, at 450 eV, in a periodic amorphous cell of about 72 metal atoms, made self-consistent at the one k-point (¼, ¼, ¼). Each run begins with a rough one in PBEsol, which in a charged cell gives a BRMIX warning, as it starts from neutral atoms. Every run is a single point at a structure that r²SCAN relaxed in our DFT code, in a cell that a learned potential had quenched. A defect's structure is a minimum from a search about one site. It needn't be the lowest there, nor its charge the stable one. The cell has one defect for about 100 O, and a uniform background cancels any charge. Its O are matched to the perfect film's by the least movement, which also names any vacant site, and a distance from the defect is from the nearest of that site and its H. The O K edge is the absorption of X-rays by one O's 1s electron, in the dipole approximation, as the mean of three polarisations. The cell is made self-consistent, without spin, with a whole 1s electron or half of one taken from that O and from the cell, in the meta-GGA r²SCAN or LAK. With that density held, the empty levels are found at four special k-points. A line's energy is its level, plus the cost in total energy of the whole hole in the same functional, plus one constant for each method, which puts crystalline ZnO's highest peak at 537.6 eV, the median of seven published spectra, which span 1.1 eV. Lines are Gaussians, 1 eV wide at half height, and there are no vibrations or excitations of a second electron. Everything is for 528 to 548 eV. The edge is where the cross-section first reaches 0.25 Mb, the mean energy is weighted by it, and a peak is a maximum that stands out by 3% of the highest. An initial-state shift is the depth of r²SCAN's 1s level with no hole, less the mean in the perfect cell. For that, the levels of the half of the atoms that lie furthest from the defect are aligned with the perfect cell's. The O is the hydroxyl's, or at a vacancy the one within 4 Å whose level the vacancy changes most, up or down. It's compared with the O at the same site of the perfect film. A film's spectrum would be the mean over all its O. The initial-state shifts aren't corrected for the charged defect's periodic images or background. In, Ga and Zn count as bonded to O within 2.65, 2.35 and 2.5 Å, and to H within 2.45, 2.2 and 2.25, and H to O within 1.3.", "film's_making": "The film is modelled by 8 cubic, periodic and stoichiometric cells of 168 atoms, with no surface and no hydrogen of their own. A learned potential cooled each from a melt, at 3 K/ps from 1,900 to 700 K, at no pressure. r²SCAN relaxed the cells to zero pressure, though a cube keeps a shear stress of about 1 GPa, and aged them: it put a vacancy (neutral, and +2) or a proton at each O, or a hydride beside each metal atom, relaxed, undid that and relaxed again, and kept any form that was over 0.04 eV lower with no O–O or metal–metal bond. A wider search can still find lower ones. A sputtered or ALD film isn't made so, and its structure may differ.", "known_errors": "At three sites in r²SCAN with a whole hole, a 3×3×3 mesh in place of the four k-points changed the cross-section by 1% on average, and moved the edge and peaks by at most 0.1 eV, though a faint peak can come or go. No larger cell was tried, and no second code has repeated a spectrum.", "lab_check": "Six measured peaks of crystalline β-Ga₂O₃, In₂O₃ and Mg(OH)₂ were compared with our nearest ones. On the scale that we had fixed beforehand, from the highest peaks of ZnO and MgO, r²SCAN's with a whole hole were 1.0 eV off on average, or 30% of the peaks' spacing, which misses our bar of 15%. That matched different peaks of MgO, so after seeing the spectra we set the scale here on ZnO alone. On it the miss is 0.5 eV (15%) with a whole hole in either functional, which is no fresh test. Half a hole does as well on the oxides, but gives no separate first peak in the hydroxide. The heights weren't checked, and we found no measured spectrum of a film like these or of a defect.", "series": "O K edges: added H atoms in amorphous InGaZnO₄ (cooled at 3 K/ps)", "cell": {"name": "cell 7, site 75", "atoms_with_no_defect": "In24 Ga24 Zn24 O96", "side_Å": 12.9, "film's_density_g/cm³": 5.88}, "charge": "+1", "hydrogen_is": "a hydroxyl", "atoms_within_4_Å_of_the_defect_or_described_below,_by_their_numbers_in_this_cell,_xyz_in_Å": "H 168: 0.00 0.00 0.00; O 146: 0.38 -0.50 0.79; O 161: -0.46 0.85 -1.38; Zn 64: 1.12 1.09 1.78; Zn 66: 1.43 -1.97 -0.13; In 13: -1.36 -1.18 1.93; O 145: -2.29 -1.36 -0.06; Zn 58: -2.12 -0.12 -1.61; In 21: 1.39 0.78 -2.43; O 115: 2.34 -0.94 -1.53; O 84: 2.87 0.98 0.91; O 144: 0.18 -2.78 -1.52; O 75: -1.44 0.70 2.83; O 125: 0.39 2.90 1.61; Zn 69: -0.99 2.67 -1.99; O 132: -1.01 -3.24 1.43; Zn 50: 3.80 0.02 -0.47; In 20: -1.60 -3.44 -0.58; O 139: -1.99 -1.20 -3.23", "O": "atom 146", "is": "a hydroxyl's O", "neighbours_(and_how_many_O_each_metal_has)": "Zn at 2.01 Å (4 O), Zn at 2.03 Å (4 O), In at 2.19 Å (6 O); H at 1.004 Å", "from_the_defect_Å": 1.0, "in_the_perfect_film": "Zn at 1.94 Å (4 O), Zn at 1.95 Å (4 O), Zn at 2.01 Å (4 O), In at 2.11 Å (6 O)", "moved_from_there_Å": 0.66, "initial-state_shift_in_r²SCAN_eV": 0.73, "of_which_the_change_from_the_perfect_film_eV": 1.05, "absorption_in_the_perfect_film": {"cross-section_in_Mb_at_every_0.5_eV_from_528_eV": {"r²SCAN, whole hole": "0.00 0.00 0.00 0.00 0.00 0.01 0.03 0.06 0.12 0.23 0.37 0.54 0.79 1.01 1.12 1.23 1.28 1.07 0.82 0.74 0.71 0.70 0.73 0.77 0.70 0.54 0.42 0.36 0.35 0.36 0.36 0.36 0.32 0.29 0.31 0.32 0.32 0.32 0.33 0.37 0.39", "r²SCAN, half a hole": "0.00 0.00 0.00 0.00 0.01 0.03 0.05 0.09 0.15 0.23 0.33 0.47 0.68 0.83 0.95 1.16 1.32 1.23 1.10 0.99 0.90 0.88 0.98 1.03 0.93 0.75 0.60 0.51 0.47 0.46 0.46 0.43 0.38 0.39 0.39 0.38 0.37 0.37 0.39 0.43 0.42", "LAK, whole hole": "0.00 0.00 0.00 0.00 0.00 0.01 0.03 0.07 0.13 0.25 0.39 0.57 0.82 1.02 1.13 1.27 1.24 0.96 0.73 0.68 0.67 0.68 0.71 0.73 0.65 0.50 0.39 0.35 0.35 0.35 0.35 0.34 0.30 0.29 0.31 0.32 0.32 0.32 0.33 0.37 0.38"}, "peaks_in_eV_(and_Mb)": {"r²SCAN, whole hole": "535.8 (1.29), 539.5 (0.77)", "r²SCAN, half a hole": "536.0 (1.32), 539.4 (1.03)", "LAK, whole hole": "535.7 (1.29), 539.4 (0.74)"}, "edge_eV": {"r²SCAN, whole hole": 532.59, "r²SCAN, half a hole": 532.59, "LAK, whole hole": 532.51}, "mean_energy_eV": {"r²SCAN, whole hole": 538.61, "r²SCAN, half a hole": 538.97, "LAK, whole hole": 538.56}}, "absorption_with_the_defect": {"cross-section_in_Mb_at_every_0.5_eV_from_528_eV": {"r²SCAN, whole hole": "0.00 0.00 0.00 0.00 0.00 0.00 0.00 0.00 0.01 0.02 0.06 0.13 0.24 0.38 0.58 0.84 0.99 1.02 1.09 1.13 1.22 1.47 1.61 1.33 1.05 0.85 0.67 0.53 0.44 0.41 0.40 0.37 0.34 0.31 0.31 0.32 0.32 0.33 0.32 0.30 0.30", "r²SCAN, half a hole": "0.00 0.00 0.00 0.00 0.00 0.00 0.00 0.01 0.02 0.05 0.09 0.15 0.22 0.32 0.49 0.68 0.74 0.77 0.88 0.93 0.92 1.02 1.22 1.40 1.53 1.49 1.29 1.05 0.88 0.78 0.65 0.54 0.45 0.41 0.42 0.41 0.42 0.41 0.38 0.36 0.36", "LAK, whole hole": "0.00 0.00 0.00 0.00 0.00 0.00 0.00 0.00 0.01 0.02 0.06 0.12 0.23 0.37 0.56 0.83 0.99 1.02 1.10 1.18 1.24 1.43 1.55 1.26 0.99 0.81 0.65 0.53 0.44 0.40 0.39 0.38 0.35 0.31 0.30 0.32 0.32 0.33 0.32 0.30 0.30"}, "peaks_in_eV_(and_Mb)": {"r²SCAN, whole hole": "538.9 (1.61)", "r²SCAN, half a hole": "540.1 (1.55)", "LAK, whole hole": "538.9 (1.56)"}, "edge_eV": {"r²SCAN, whole hole": 534.06, "r²SCAN, half a hole": 534.16, "LAK, whole hole": 534.07}, "mean_energy_eV": {"r²SCAN, whole hole": 539.49, "r²SCAN, half a hole": 540.22, "LAK, whole hole": 539.49}}, "change_from_the_perfect_film_eV": {"edge": {"r²SCAN, whole hole": 1.46, "r²SCAN, half a hole": 1.57, "LAK, whole hole": 1.57}, "mean energy": {"r²SCAN, whole hole": 0.88, "r²SCAN, half a hole": 1.25, "LAK, whole hole": 0.93}}, "run_times": ["r²SCAN ground state, with core levels and field gradients, in VASP, 2 runs (168 to 169 atoms): 714 to 1,044 s each on 16 vCPUs (AMD EPYC, Intel Xeon).", "r²SCAN single point with a core hole, and its absorption at that density, in VASP, 2 runs (168 to 169 atoms): 2,367 to 2,403 s each on 16 vCPUs (AMD EPYC).", "r²SCAN single point with half a core hole, and its absorption at that density, in VASP, 2 runs (168 to 169 atoms): 2,571 to 2,733 s each on 16 vCPUs (AMD EPYC).", "LAK single point with a core hole, and its absorption at that density, in VASP, 2 runs (168 to 169 atoms): 2,944 to 4,350 s each on 16 vCPUs (AMD EPYC).", "LAK ground state, with core levels and field gradients, in VASP, 2 runs (168 to 169 atoms): 855 to 1,050 s each on 16 vCPUs (Intel Xeon)."]}